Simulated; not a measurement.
{"formula": "Ba2Zn4SnGe3", "space_group": "P-4m2", "property": "plasma frequency and Fermi velocity", "method": {"name": "r²SCAN", "program": "The DFT code and BoltzTraP2 26.3.1", "known_error": "In our tests on 28 metals, its plasma frequencies missed the measured ones by 13% in the median and were mostly too high, most of all in the magnets Fe and FeSn, at 1.7 and 2.6 times the measured."}, "notes": ["BoltzTraP2 interpolated the bands from 10527 irreducible k-points. The sums over the Fermi surface are at 300 K, without spin–orbit coupling. The plasma frequency is Drude's, unscreened. All electrons are taken to have one mean free path λ, which isn't calculated. Correlations that make electrons heavier are left out."], "values": {"plasma_frequency_eV": 4.68, "rms_fermi_velocity_1e5_m_per_s": 10.2, "resistivity_times_mean_free_path_1e-16_ohm_m2": 24.8, "lowest_plasma_frequency_eV": 1.27, "highest_plasma_frequency_eV": 5.66, "resistivity_times_mean_free_path_along_best_axis_1e-16_ohm_m2": 17.3, "resistivity_times_mean_free_path_along_worst_axis_1e-16_ohm_m2": 189}, "structure": {"cell": {"a": 4.559, "c": 10.835}, "sites": [["Ba", "2g", 0, 0.5, 0.2378], ["Zn", "1a", 0, 0, 0], ["Zn", "1b", 0.5, 0.5, 0], ["Zn", "2g", 0, 0.5, 0.6407], ["Sn", "1c", 0.5, 0.5, 0.5], ["Ge", "1d", 0, 0, 0.5], ["Ge", "2g", 0, 0.5, 0.8749]], "relaxed_in": "r²SCAN", "starting_structure": "a calculated one from the Alexandria database"}, "ground_state": {"method": "r²SCAN", "program": "dft", "energy_above_hull_meV_per_atom": 10, "magnetic_order": "none"}, "notes_on_the_results": {"notes": ["The plasma frequency is 5.66 eV in the ab plane and 1.27 along c, with a root mean square of 4.68. On their own k-mesh, these sums have 0.18 states per eV and atom at the Fermi level.", "The resistivity times λ is 17.3 × 10⁻¹⁶ Ω m² in the ab plane and 189 along c, with a harmonic mean of 24.8."]}, "run_times": {"this_property": ["r²SCAN single point with band energies (10 atoms, 196 k-points, bands at 40 k-points): 28 s on 4 vCPUs (AMD EPYC).", "r²SCAN single point with band energies, 16 runs (10 atoms, 196 k-points): from 14 s (bands at 105 k-points) to 1.8 min (bands at 2,632 k-points) on 16 vCPUs (AMD EPYC), summing to 14 min.", "BoltzTraP2, band interpolation and Boltzmann transport, 5 runs (10 atoms, 5 bands): from 4 s (40 irreducible k-points) to 17 s (1,470 irreducible k-points) on 4 vCPUs (Intel Xeon), summing to 44 s.", "BoltzTraP2, band interpolation and Boltzmann transport, 2 runs (10 atoms, 5 bands): 2.0 min (3,915 irreducible k-points) and 12 min (10,527 irreducible k-points) on 32 vCPUs (AMD EPYC).", "Together these used 11 vCPU-hours."]}}